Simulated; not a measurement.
{"formula": "Nb2MoSe2S4", "space_group": "Cm", "property": "electric field gradients and quadrupole couplings", "method": {"name": "r²SCAN+rVV10", "program": "dft", "known_error": "In our tests on 74 crystals, none a known magnet or with a U, 83 quadrupole couplings lay typically 10% from the measured ones, but small ones can be far off, and in four salts with nearly degenerate d orbitals Fe's Mössbauer splittings were mostly 1.6 to 3 times too large."}, "notes": ["The gradients are for atoms at rest. Vzz is the tensor's principal value of largest size. A coupling is the size of eQVzz/h, for the isotope's tabulated quadrupole moment Q (Stone, IAEA, INDC(NDS)-0833, 2021). A site's number counts its element's sites in the structure's order."], "caution": "The crystal's structure or ground state is in some doubt; see the notes after the results.", "values": {"sites": {"Nb1": {"Vzz_1e21_V_per_m2": -7.84, "asymmetry": 0.08, "Vzz_axis": "at 51° to its shortest bond (to S)", "isotope": "93Nb", "quadrupole_coupling_size_MHz": 60.7, "highest_NQR_line_MHz": 10.1}, "Nb2": {"Vzz_1e21_V_per_m2": -7.78, "asymmetry": 0.08, "Vzz_axis": "at 51° to its shortest bond (to S)", "isotope": "93Nb", "quadrupole_coupling_size_MHz": 60.2, "highest_NQR_line_MHz": 10.0}, "Mo": {"Vzz_1e21_V_per_m2": -7.12, "asymmetry": 0.01, "isotope": "95Mo", "quadrupole_coupling_size_MHz": 3.78, "highest_NQR_line_MHz": 1.14}, "Se1": {"Vzz_1e21_V_per_m2": -9.83, "asymmetry": 0.0}, "Se2": {"Vzz_1e21_V_per_m2": -10.3, "asymmetry": 0.0}, "S1": {"Vzz_1e21_V_per_m2": -3.66, "asymmetry": 0.02, "isotope": "33S", "quadrupole_coupling_size_MHz": 6.15, "highest_NQR_line_MHz": 3.08}, "S2": {"Vzz_1e21_V_per_m2": -3.4, "asymmetry": 0.0, "isotope": "33S", "quadrupole_coupling_size_MHz": 5.7, "highest_NQR_line_MHz": 2.85}, "S3": {"Vzz_1e21_V_per_m2": -3.44, "asymmetry": 0.0, "isotope": "33S", "quadrupole_coupling_size_MHz": 5.77, "highest_NQR_line_MHz": 2.88}, "S4": {"Vzz_1e21_V_per_m2": -3.61, "asymmetry": 0.02, "isotope": "33S", "quadrupole_coupling_size_MHz": 6.06, "highest_NQR_line_MHz": 3.03}}}, "structure": {"cell": {"a": 5.771, "b": 3.328, "c": 18.847, "beta": 95.9}, "sites": [["Nb", "2a", 0, 0, 0], ["Nb", "2a", 0.4358, 0, 0.3295], ["Mo", "2a", 0.2168, 0, 0.6629], ["Se", "2a", 0.8541, 0, 0.5751], ["Se", "2a", 0.9131, 0, 0.7507], ["S", "2a", 0.0761, 0, 0.2462], ["S", "2a", 0.1318, 0, 0.4129], ["S", "2a", 0.304, 0, 0.9165], ["S", "2a", 0.3597, 0, 0.0832]], "relaxed_in": "r²SCAN+rVV10", "starting_structure": "a calculated one from the Alexandria database"}, "ground_state": {"method": "r²SCAN+rVV10", "program": "dft", "energy_above_hull_meV_per_atom": 12, "magnetic_order": "antiferromagnetic"}, "notes_on_the_results": {"notes": ["By Löwdin's projections, Nb1's d orbitals hold 4.00 electrons, and dxy + dx²−y² − (dxz + dyz)/2 − dz² is −0.01, with z along the axis of Vzz; Nb2's d orbitals hold 4.00 electrons, and dxy + dx²−y² − (dxz + dyz)/2 − dz² is −0.01, with z along the axis of Vzz. These counts move charge from anions to cations, so they compare only between sites with like neighbours, and to about 0.03 electron. A positive imbalance makes Vzz more positive, but uneven p orbitals, which aren't counted, often outweigh it.", "At Mo, Se1, Se2, S1, S2, S3 and S4, a coarser mesh of k-points may change the gradient by up to a quarter, or by 0.04 × 10²¹ V/m² where it is small.", "The gradients are those of the magnetic state, whose order, uneven filling of the orbitals or slight distortion can give a site a gradient or an asymmetry that the structure's symmetry forbids. Where it makes a site's atoms differ, the largest is given. Vzz runs from −7.84 to −7.18 at Nb1, from −7.78 to −7.15 at Nb2, from −3.66 to −3.26 at S1, from −3.40 to −3.07 at S2, from −3.44 to −3.14 at S3 and from −3.61 to −3.19 at S4. An NQR line leaves out the hyperfine field of that order, which would split it.", "The remaining notes are on the crystal's structure and ground state.", "The crystal's structure is within 0.1 Å of space group R3m.", "The crystal's relaxation began in space group P3m1 with 9 atoms in the primitive cell, and didn't keep that symmetry.", "DFT often gives a metal weak moments that the real one lacks, so this one's may not be real."]}, "run_times": {"this_property": ["r²SCAN+rVV10 single point with electric field gradients, 2 runs (36 atoms, spin-polarised): 7.2 min (80 k-points) and 8.0 min (160 k-points) on 16 vCPUs (AMD EPYC).", "r²SCAN+rVV10 single point (36 atoms, 160 k-points, spin-polarised): 11 min on 16 vCPUs (AMD EPYC).", "Together these used 6.9 vCPU-hours."]}}